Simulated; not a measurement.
{"subject": "A step of wet etching: the Si–O bond of Si(CH=CH₂)(CH₃)₂–OSiH₃, attacked in water by H₃PO₄, with 3 further water molecules", "context": "The cluster is a free molecule that stands for one site of a silylated oxide or low-k film, with no lattice to hold it. The etchant is met in hot phosphoric acid. Clusters and etchants are crossed systematically, so this needn't be a workable etch, and one step's rate isn't a film's etch rate.", "cluster_smiles": "C=C[Si:1](C)(C)[O:2][SiH3]", "etchant_smiles": "[OH:3]P(O)(O)=O", "numbered_atoms": "1 is the centre, 2 leaves it, and 3 or an atom like it attacks. Protons on N, O, S and halogens are free to move, so the names are of the starting forms.", "total_charge": 0, "method": {"search": "A learned potential (OrbMol-v2), with a correction for the solvent that we fitted to DFT, searched at random for the complexes, intermediates and saddles, with protons passing directly or by way of the other molecules. It kept only paths on which the named etchant breaks the named bond, though a water may bind the centre too, and which leave the cluster's other bonds whole. So an attack by another of the molecules, on another bond or on a capping group may be faster. Most of that search ran on a quicker network that we taught to copy the potential, which then refined the lowest. All structures are closed shells, so no path by way of radicals, or of the solid's own electrons and holes, was searched.", "structures_and_vibrations": "B3LYP-D4 in PySCF, in a C-PCM continuum of water with SMD's radii (but at least 2 Å for metals), then converged the lowest candidates, followed each saddle downhill to both its ends by relaxations in short steps, and gave the vibrations, by differences of its forces. Its basis is def2-SVP on H to F, and def2-TZVP on heavier atoms without the main groups' f functions, with diffuse functions on N, chalcogens and halogens. Every structure, vibration and energy here is from DFT or beyond. ", "energies": "Final energies are single points by PySCF, in the def2-TZVPD basis with density fitting, in SMD's continuum of water at 25 °C, with SMD18's radii for Br and I and at least 2 Å for each metal. Elements past Kr have def2's scalar-relativistic core potentials, and there is no other relativity, no spin–orbit coupling and no counterpoise correction. The second continuum is C-PCM, with 1.2 times the van der Waals radii (1.32 Å for H, and at least 2.4 Å for metals) and no surface tensions. The values in a vacuum are on the same structures. There most ions with two or more negative charges don't bind their last electrons, which only the basis holds in. CCSD(T) is a composite estimate of its basis limit in a vacuum, with ωB97M-V's solvation energy added: Hartree–Fock in quadruple zeta, MP2's correlation extrapolated from triple and quadruple zeta (both by PySCF), and Psi4's DLPNO-CCSD(T) less its local MP2 in triple zeta, with its normal cut-offs, but for a tight one on pairs and looser ones on triples. The bases are jun-cc-pV(n+d)Z for H, B to F and Al to Cl, cc-pwCVnZ for the d block, and aug-cc-pwCVnZ less its highest diffuse shell for the heavier p block, with core potentials from Cu on. The d block's outer cores and the heavier p block's d shells are correlated, and other cores are frozen. On 14 small reactions of ours, the local approximation was 0.014 eV (0.6% of their mean size) from canonical CCSD(T) on average, and at most 0.04 eV (3%), and bound every complex a little too weakly.", "charges_and_bond_orders": "Charges, Wiberg's bond orders (both in intrinsic atomic orbitals) and frontier levels are ωB97M-V's in SMD. Atoms are numbered by their lines in that point's own structure, and angles are in degrees.", "free_energies": "A free energy adds to each method's energy the zero-point and thermal terms of a rigid rotor and harmonic oscillator, with Grimme's free-rotor entropy for soft modes, at 1 mol/L. Each state is the lowest arrangement that was found for it, with no symmetry number or entropy of conformers, so values are for one bond. Changes of conformer and of hydrogen bonds, the moves of protons away from an intermediate's centre or within the reactants' and products' complexes, and a metal's uptake of water are all taken to be fast.", "barriers_and_rates": "The barrier is the largest rise in free energy along the path, from the separate reactants, their complex, or any intermediate that is reached before that rise's top. B3LYP-D4, with estimated thermal terms, judges which minima off the path are so reached. But where such a minimum seemed deep enough to raise the barrier, and its way in lay within about 30 kJ/mol of that top, ωB97M-V at 25 °C settles it for all methods. Every method's barrier is along the path that is lowest by ωB97M-V, which needn't be its own lowest. Rates are Eyring's, with no tunnelling or recrossing. The continuum is that of pure water at 25 °C at every temperature, which is a rough stand-in for a hot or concentrated bath, and its own entropy is counted in the energy. Bringing molecules together costs a gas's entropy here, so a barrier from the separate reactants probably grows too fast with temperature, by roughly 15 kJ/mol in 100 K, and these rates give no reliable activation energy."}, "known_errors": "These calculations missed their check against measurements, in every method. On 31 measured rates of molecules in water, ωB97M-V's barriers are 13 kJ/mol (17%) off on average, which is over a hundredfold in rate. It orders 49 of 53 clearly different pairs of molecules' rates rightly, but its differences are about as far off as the measured ones are large. Against 19 etch rates of Si, Ge and their compounds, each taken as one site's barrier, it's 27 kJ/mol (30%) off, and orders only 16 of 21 clear pairs rightly, so it doesn't predict selectivities. Its 22 activation energies are 30 kJ/mol (51%) too low on average. No molecule tested an oxidation, fluoride's attack on Si, or any bond of Si or Ge but Si–O, and nothing tested HfO₂, ZrO₂, a low-k film or any III–V compound but AlN. For Si–O bonds, ωB97M-V's barriers are 13 kJ/mol (19%) too high on average for four methylsiloxanes with H₃O⁺ and OH⁻, but 30 (30%) too low against six etch rates of silica. In our own tests, three new searches in place of the one, with an earlier and less thorough way of following them up, moved 102 barriers by 4 kJ/mol (6%) on average, 13 of them by over 10, and by at most 26. Converging and vibrating the structures again in a triple-zeta basis on every atom moved 21 smaller cases' barriers by 1.2 kJ/mol (1.4%) on average, and by at most 4. The forces leave out the grid's response. Adding it, on a finer grid, moved 34 structures' free energies by 0.3 kJ/mol on average (0.4% of a typical barrier), and by at most 3.", "separate_reactants": {"about": "The zero of every level is the cluster alone at 1 mol/L, and the etchant together with its waters at 1 mol/L, each in the continuum.", "cluster": {"centre": "Si3", "centre's_charge": 1.57, "centre's_neighbours": [{"atoms": "Si3–O6", "group": "O(Si), which leaves", "length_ang": 1.665, "bond_order": 0.71, "charge": -1.01, "hydrogen_bonds_accepted": 0}, {"atoms": "Si3–C2", "group": "CH(C)", "length_ang": 1.863, "bond_order": 0.8, "charge": -0.58, "angle_from_the_leaving_atom": 108}, {"atoms": "Si3–C4", "group": "CH₃", "length_ang": 1.864, "bond_order": 0.83, "charge": -0.91, "angle_from_the_leaving_atom": 109}, {"atoms": "Si3–C5", "group": "CH₃", "length_ang": 1.861, "bond_order": 0.84, "charge": -0.91, "angle_from_the_leaving_atom": 108}], "highest_filled_eV": -9.855, "lowest_empty_eV": 1.034, "imaginary_modes_counted_as_real_per_cm": ["19i"]}, "etchant_with_its_waters": {"molecules": "H₃PO₄ + 3 H₂O", "highest_filled_eV": -11.023, "imaginary_modes_counted_as_real_per_cm": ["14i"]}}, "mechanism": "direct: no adduct of the new group was found to lie on the path", "lowest_path_found": [{"point": "the reactants' complex", "molecules": "Si₂C₄H₁₂O + H₃PO₄ + 3 H₂O", "free_energy_at_25_C_kJ_per_mol": {"ωB97M-V": 27.2, "PBE0-D3(BJ)": 21.9, "r²SCAN-D4": 23.1, "LC-ωPBE-D3(BJ)": 24.3, "ωB97M-V in C-PCM": 33.8}, "energy_without_thermal_terms_by_ωB97M-V_kJ_per_mol": -38.3, "centre": "Si3", "centre's_charge": 1.55, "centre's_neighbours": [{"atoms": "Si3–O6", "group": "O(Si), which leaves", "length_ang": 1.695, "bond_order": 0.67, "charge": -0.98, "hydrogen_bonds_accepted": 1}, {"atoms": "Si3–C2", "group": "CH(C)", "length_ang": 1.863, "bond_order": 0.81, "charge": -0.59, "angle_from_the_leaving_atom": 107}, {"atoms": "Si3–C4", "group": "CH₃", "length_ang": 1.854, "bond_order": 0.86, "charge": -0.9, "angle_from_the_leaving_atom": 106}, {"atoms": "Si3–C5", "group": "CH₃", "length_ang": 1.859, "bond_order": 0.85, "charge": -0.91, "angle_from_the_leaving_atom": 108}]}, {"point": "saddle 1", "what": "Between the two ends of its descents, Si3–O12 forms, Si3–O6 breaks, H31 moves from O13 to O15, H34 moves from O14 to O6 and H35 moves from O15 to O14.", "unstable_mode_per_cm": "505i", "that_mode_mostly_changes": ["O6–H34", "O14–H34"], "free_energy_at_25_C_kJ_per_mol": {"ωB97M-V": 96.6, "PBE0-D3(BJ)": 96.9, "r²SCAN-D4": 95.6, "LC-ωPBE-D3(BJ)": 94.8, "ωB97M-V in C-PCM": 105.6}, "energy_without_thermal_terms_by_ωB97M-V_kJ_per_mol": 39.4, "centre": "Si3", "centre's_charge": 1.48, "centre's_neighbours": [{"atoms": "Si3–O6", "group": "O(Si), which leaves", "length_ang": 1.878, "bond_order": 0.44, "charge": -0.93, "hydrogen_bonds_accepted": 1}, {"atoms": "Si3–C2", "group": "CH(C)", "length_ang": 1.869, "bond_order": 0.82, "charge": -0.54, "angle_from_the_leaving_atom": 95}, {"atoms": "Si3–C4", "group": "CH₃", "length_ang": 1.873, "bond_order": 0.86, "charge": -0.87, "angle_from_the_leaving_atom": 94}, {"atoms": "Si3–C5", "group": "CH₃", "length_ang": 1.875, "bond_order": 0.86, "charge": -0.87, "angle_from_the_leaving_atom": 95}, {"atoms": "Si3–O12", "group": "O(P)", "length_ang": 2.134, "bond_order": 0.28, "charge": -1.01, "hydrogen_bonds_accepted": 0, "angle_from_the_leaving_atom": 178}], "other_changing_bonds": [{"atoms": "O6–H34", "length_ang": 1.247, "bond_order": 0.38}, {"atoms": "O14–H34", "length_ang": 1.171, "bond_order": 0.46}, {"atoms": "O14–H35", "length_ang": 1.03, "bond_order": 0.65}, {"atoms": "O15–H35", "length_ang": 1.533, "bond_order": 0.19}]}, {"point": "the products' complex", "molecules": "SiC₄H₁₁PO₄ + SiH₄O + 3 H₂O", "free_energy_at_25_C_kJ_per_mol": {"ωB97M-V": 17.3, "PBE0-D3(BJ)": 10.0, "r²SCAN-D4": 11.6, "LC-ωPBE-D3(BJ)": 14.8, "ωB97M-V in C-PCM": 16.9}, "energy_without_thermal_terms_by_ωB97M-V_kJ_per_mol": -43.7, "centre": "Si3", "centre's_charge": 1.56, "centre's_neighbours": [{"atoms": "Si3–O6", "group": "OH(Si), which leaves", "length_ang": 4.391, "bond_order": 0, "charge": -0.9, "hydrogen_bonds_accepted": 1}, {"atoms": "Si3–C2", "group": "CH(C)", "length_ang": 1.856, "bond_order": 0.83, "charge": -0.58}, {"atoms": "Si3–C4", "group": "CH₃", "length_ang": 1.857, "bond_order": 0.85, "charge": -0.9}, {"atoms": "Si3–C5", "group": "CH₃", "length_ang": 1.853, "bond_order": 0.86, "charge": -0.9}, {"atoms": "Si3–O12", "group": "O(P)", "length_ang": 1.705, "bond_order": 0.64, "charge": -0.96, "hydrogen_bonds_accepted": 0}]}], "barrier": {"at_25_C_kJ_per_mol": {"ωB97M-V": 96.6, "PBE0-D3(BJ)": 96.9, "r²SCAN-D4": 95.6, "LC-ωPBE-D3(BJ)": 94.8, "ωB97M-V in C-PCM": 105.6}, "range_over_the_methods_kJ_per_mol": 10.8, "that_range_as_percent_of_ωB97M-V's_barrier": 11, "by_ωB97M-V_it_runs": "from the separate reactants to saddle 1", "its_parts_by_ωB97M-V_kJ_per_mol": {"energy_in_a_vacuum": -18.6, "the_continuum": 58.0, "zero_point_energy": 0.6, "thermal_enthalpy": -1.3, "minus_T_times_entropy": 57.9}, "the_same_rise_by_the_structures'_B3LYP-D4_kJ_per_mol": 105.0}, "rates": [{"celsius": 25, "barrier_by_ωB97M-V_kJ_per_mol": 96.6, "log10_of_the_rate_per_second_with_1_mol_per_L_of_etchant": {"ωB97M-V": -4.1, "PBE0-D3(BJ)": -4.2, "r²SCAN-D4": -3.9, "LC-ωPBE-D3(BJ)": -3.8, "ωB97M-V in C-PCM": -5.7}, "log10_of_the_dilute_rate_constant_from_the_separate_reactants_by_ωB97M-V_L_per_mol_s": -4.1}, {"celsius": 80, "barrier_by_ωB97M-V_kJ_per_mol": 107.5, "log10_of_the_rate_per_second_with_1_mol_per_L_of_etchant": {"ωB97M-V": -3.0, "PBE0-D3(BJ)": -3.1, "r²SCAN-D4": -2.9, "LC-ωPBE-D3(BJ)": -2.8, "ωB97M-V in C-PCM": -4.4}}, {"celsius": 160, "barrier_by_ωB97M-V_kJ_per_mol": 123.3, "log10_of_the_rate_per_second_with_1_mol_per_L_of_etchant": {"ωB97M-V": -1.9, "PBE0-D3(BJ)": -1.9, "r²SCAN-D4": -1.8, "LC-ωPBE-D3(BJ)": -1.7, "ωB97M-V in C-PCM": -3.0}}], "net_reaction": {"about": "That bond's reaction with the neutral reagent, between separate molecules in the continuum with no explicit water, each at 1 mol/L but for water, which is pure. Against eight measured equilibria, ωB97M-V's net reactions are 28 kJ/mol (109%) too favourable for the four in which HF replaces a borate's OH, and 6 (47%) off on average for the rest.", "smiles": "C=C[Si](C)(C)O[SiH3] + O=P(O)(O)O >> C=C[Si](C)(C)OP(=O)(O)O + O[SiH3]", "free_energy_at_25_C_kJ_per_mol": {"ωB97M-V": -0.2, "PBE0-D3(BJ)": -0.4, "r²SCAN-D4": 2.4, "LC-ωPBE-D3(BJ)": -1.5, "CCSD(T)": 1.5, "ωB97M-V in C-PCM": 5.0}, "energy_without_thermal_terms_by_ωB97M-V_kJ_per_mol": -6.7}, "starts_in_the_search": 8471, "series": ["Si(CH₃)₂R–OSiH₃, in which what changes is the group R on the centre", "Si(CH=CH₂)(CH₃)₂–OSiH₃ with each etchant"], "structures_ang": {"the separate cluster": ["C 1.241 -2.207 -0.353", "C 0.340 -1.697 0.502", "Si -0.519 -0.058 0.290", "C -0.169 1.046 1.750", "C -2.348 -0.296 0.045", "O 0.083 0.654 -1.090", "Si 1.341 1.527 -1.674", "H 1.537 -1.676 -1.266", "H 1.724 -3.177 -0.188", "H 0.091 -2.290 1.395", "H -0.682 2.016 1.641", "H -0.524 0.575 2.683", "H 0.912 1.236 1.856", "H -2.858 0.675 -0.070", "H -2.552 -0.905 -0.850", "H -2.788 -0.811 0.916", "H 1.604 1.104 -3.071", "H 1.006 2.973 -1.659", "H 2.562 1.310 -0.857"], "the reactants' complex": ["C 1.676 -0.498 2.341", "C 2.303 -0.154 1.202", "Si 1.697 1.145 0.012", "C 0.267 2.110 0.691", "C 3.111 2.223 -0.531", "O 1.120 0.331 -1.359", "Si 1.851 -0.416 -2.651", "O -3.451 -1.561 -0.826", "P -1.953 -1.329 -0.458", "O -1.521 -0.129 -1.398", "O -1.262 -2.633 -0.989", "O -1.670 -1.054 0.978", "O 1.075 -3.059 0.052", "O -3.191 0.956 2.038", "O -5.018 0.213 0.171", "H 0.734 -0.028 2.646", "H 2.076 -1.260 3.020", "H 3.248 -0.665 0.966", "H 0.588 2.704 1.562", "H -0.120 2.803 -0.073", "H -0.555 1.451 1.007", "H 3.935 1.622 -0.953", "H 3.512 2.785 0.328", "H 2.786 2.948 -1.295", "H 0.812 -1.206 -3.345", "H 2.418 0.601 -3.568", "H 2.936 -1.305 -2.170", "H -4.110 -0.871 -0.442", "H -0.553 0.103 -1.355", "H -0.337 -2.808 -0.605", "H 1.774 -3.246 -0.596", "H 1.367 -2.253 0.516", "H -2.757 1.804 1.856", "H -2.555 0.272 1.713", "H -5.790 -0.172 0.615", "H -4.444 0.574 0.897"], "saddle 1": ["C -3.057 -0.145 1.864", "C -1.733 0.023 2.005", "Si -0.533 0.139 0.577", "C -0.847 -0.949 -0.916", "C 1.107 0.991 0.887", "O -1.350 1.645 -0.192", "Si -2.107 2.917 0.567", "O 2.531 -2.193 0.222", "P 1.396 -2.582 1.109", "O 0.686 -3.836 0.392", "O 1.929 -3.154 2.514", "O 0.365 -1.560 1.504", "O 2.560 -1.107 -2.249", "O -0.546 2.031 -2.439", "O 1.961 1.508 -2.459", "H -3.731 -0.244 2.723", "H -3.531 -0.198 0.877", "H -1.322 0.054 3.023", "H -1.302 -1.897 -0.594", "H -1.517 -0.473 -1.645", "H 0.097 -1.192 -1.426", "H 1.927 0.445 0.398", "H 1.321 0.998 1.967", "H 1.115 2.030 0.524", "H -1.511 3.148 1.903", "H -3.561 2.678 0.707", "H -1.892 4.109 -0.290", "H 2.530 -1.503 -1.339", "H -0.123 -4.139 0.837", "H 2.639 -3.812 2.425", "H 2.181 0.542 -2.343", "H 3.455 -1.286 -2.575", "H -0.994 1.422 -3.049", "H -0.955 1.842 -1.357", "H 0.456 1.795 -2.460", "H 2.356 1.951 -1.692"], "the products' complex": ["C -1.202 -0.236 -3.335", "C -0.964 -0.170 -2.015", "Si 0.225 -1.272 -1.111", "C -0.567 -2.070 0.366", "C 1.064 -2.489 -2.228", "O -1.861 2.069 0.828", "Si -3.262 1.261 1.175", "O 1.630 2.249 -0.680", "P 1.613 1.038 0.302", "O 0.543 1.121 1.348", "O 3.066 1.036 0.866", "O 1.484 -0.274 -0.541", "O 0.827 -0.706 3.389", "O 3.444 -0.759 2.656", "O -0.641 3.277 -1.286", "H -0.695 -0.962 -3.981", "H -1.917 0.430 -3.832", "H -1.509 0.584 -1.432", "H -1.047 -1.322 1.016", "H 0.182 -2.616 0.962", "H -1.338 -2.786 0.039", "H 0.334 -3.208 -2.634", "H 1.561 -1.986 -3.072", "H 1.824 -3.056 -1.666", "H -4.368 2.218 0.944", "H -3.442 0.078 0.296", "H -3.268 0.805 2.589", "H 0.722 2.665 -0.930", "H -0.979 1.664 1.063", "H 3.261 0.302 1.562", "H 0.338 -1.506 3.143", "H 0.617 -0.056 2.676", "H 3.681 -1.617 2.270", "H 2.513 -0.865 2.990", "H -0.636 4.239 -1.159", "H -1.233 2.920 -0.578"]}, "run_times": ["search by a learned potential (OrbMol-v2) plus a model of solvation (36 atoms): 962 s on 32 vCPUs (AMD EPYC).", "convergence of saddles, with the descents to their ends, by B3LYP-D4 in C-PCM water, in PySCF, 3 runs (36 atoms): 1,718 to 2,607 s each on 16 vCPUs (AMD EPYC, Intel Xeon).", "relaxation of the lowest candidates by B3LYP-D4 in C-PCM water, in PySCF, 2 runs (36 atoms): 1,023 to 1,175 s each on 16 vCPUs (AMD EPYC, Intel Xeon).", "vibrations by B3LYP-D4 in C-PCM water, in PySCF, 3 runs (36 atoms): 1,258 to 1,329 s each on 32 vCPUs (AMD EPYC).", "def2-TZVPD single points in PySCF, in four functionals in SMD water, and in ωB97M-V also in C-PCM and a vacuum, 5 runs (36 atoms): 1,376 to 1,753 s each on 8 vCPUs (AMD EPYC, Intel Xeon).", "search by a learned potential (OrbMol-v2) plus a model of solvation, 3 runs (17 to 21 atoms): 192 to 428 s each on 16 vCPUs (AMD EPYC, Intel Xeon).", "relaxation of the lowest candidates by B3LYP-D4 in C-PCM water, in PySCF, 4 runs (6 to 19 atoms): 17 to 276 s each on 4 vCPUs (AMD EPYC).", "vibrations by B3LYP-D4 in C-PCM water, in PySCF, 3 runs (17 to 21 atoms): 203 to 380 s each on 16 vCPUs (AMD EPYC, Intel Xeon).", "search by a learned potential (OrbMol-v2) plus a model of solvation, 2 runs (6 to 8 atoms): 18 to 161 s each on 4 vCPUs (AMD EPYC).", "vibrations by B3LYP-D4 in C-PCM water, in PySCF, 2 runs (6 to 8 atoms): 21 to 79 s each on 4 vCPUs (AMD EPYC).", "relaxation of the lowest candidates by B3LYP-D4 in C-PCM water, in PySCF (21 atoms): 304 s on 8 vCPUs (AMD EPYC).", "def2-TZVPD single points in PySCF, in four functionals in SMD water, and in ωB97M-V also in C-PCM and a vacuum, 5 runs (6 to 21 atoms): 39 to 592 s each on 4 vCPUs (AMD EPYC)."]}